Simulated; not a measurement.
{"formula": "Ba2SrZn3F12", "space_group": "R-3m", "property": "refractive index and optical absorption", "method": {"name": "r²SCAN by independent particles, moved to HSE06's gap, without excitons, local fields, phonons or spin–orbit coupling", "program": "dft", "known_error": "In our tests on 54 crystals with direct gaps over 1.2 eV, it missed the refractive index measured below the gap by 3% on average, while Abbe numbers were about a quarter too high, and absorption near the edge was often only half the measured."}, "notes": ["The onsets rest on HSE06's gap, which is too narrow in such halides, and leave out excitons, which lower a real edge and so take back part of that error. In our tests on five, that gap lay from 1.5 eV under the measured edge of absorption to 0.3 above it.", "The remaining notes are on the crystal's structure and ground state.", "The gap of a halide in r²SCAN is typically 25 to 35% too narrow, by our tests."], "values": {"refractive_index_at_long_wavelengths": 1.51, "electronic_permittivity": 2.28, "refractive_index_at_589_nm": 1.52, "refractive_index_at_589_nm_by_polarisation": {"across c": 1.51, "along c": 1.53}, "birefringence_at_long_wavelengths": 0.017, "birefringence_at_589_nm": 0.017, "abbe_number": 91, "onset_of_direct_absorption_at_1_per_μm_eV": 8.26, "onset_above_band_gap_eV": 1.26, "onset_of_direct_absorption_at_10_per_μm_eV": 8.82, "direct_absorption_at_589_nm_per_μm": 0, "efficiency_of_an_ideal_solar_cell_0.5_μm_thick_by_direct_absorption_percent": 0.0}, "structure": {"cell": {"a": 7.326, "c": 16.878}, "sites": [["Ba", "6c", 0, 0, 0.3885], ["Sr", "3a", 0, 0, 0], ["Zn", "9d", 0.5, 0, 0.5], ["F", "18h", 0.1363, 0.8637, 0.1372], ["F", "18h", 0.141, 0.859, 0.7153]], "relaxed_in": "r²SCAN", "starting_structure": "a calculated one from the Alexandria database"}, "ground_state": {"method": "r²SCAN", "program": "dft", "energy_above_hull_meV_per_atom": 70, "magnetic_order": "none"}, "notes_on_the_results": {"notes": ["Every transition is moved up by 1.69 eV, which makes the least direct gap 7.00 eV, as in HSE06. That is also its band gap.", "The transition across r²SCAN's least direct gap, at Γ, is forbidden or nearly so: its Kane energy 2|p|²/m is under 0.01 eV. The first transition at that point whose mean Kane energy is 1 eV or more lies 1.43 eV higher.", "Direct absorption that is under 1 per μm, but can still matter in a thick piece, begins at the least direct gap of 7.00 eV.", "Some polarisation reaches 1 per μm at 8.24 eV, and at 8.38 eV all of them do, a spread of 0.13 eV. By axis, it is first reached at 8.24 eV across c and 8.38 eV along c.", "Up to 14 eV, the mean ε₂, smoothed by 0.1 eV, has peaks of 1.8 at 10.3 eV and 1.9 at 12.2 eV."]}, "run_times": {"this_property": ["HSE06 single point with band energies (18 atoms, 3×3×3 k-mesh, bands at 3 k-points): 20 s on 16 vCPUs (AMD EPYC).", "r²SCAN single point with independent-particle optics (18 atoms, 4×4×4 k-mesh, 146 bands, k·p interpolation between the k-points): 54 s on 4 vCPUs (AMD EPYC).", "r²SCAN single point with independent-particle optics (18 atoms, 4×4×4 k-mesh, 1 k-point for the optics, 50 empty bands): 15 s on 4 vCPUs (AMD EPYC).", "Together these used 9.9 vCPU-minutes."]}}